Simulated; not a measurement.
{"formula": "K3MnCrO8", "space_group": "R3m", "property": "point defect", "of": {"defect": "Mn on Cr's site"}, "method": {"name": "DD-RSH-CAM supercell at one k-point, with the atoms held where r²SCAN left them after a search in PBEsol, and corrected for its size", "program": "VASP 6.6.1, with our DFT code for the band gap and the permittivities, and pydefect 0.10.1 for the correction"}, "notes": ["Charges from +1 to −1 were calculated, in a supercell of 52 atoms whose images lie 9.7 Å apart. There, at one mean-value k-point, away from Γ, VASP relaxed 13 defect structures with PBEsol, and then, with r²SCAN, the best at each charge that the defect held. A relaxation stops, often at its first step in the second functional, once it is predicted to gain under 4 meV more in the first or 8 meV in the second, and that gain is counted. One that runs out of steps may have up to 50 meV left. The size correction (after Kumagai and Oba) uses a static permittivity of 5.7 to 8.5 by axis.", "Only the nearest neighbours are listed, so longer bonds may be left out."], "caution": "Some of these results are doubtful; see the notes after them.", "structure": {"cell": {"a": 5.755, "c": 21.16}, "sites": [["K", "3a", 0, 0, 0], ["K", "3a", 0, 0, 0.1935], ["K", "3a", 0, 0, 0.4054], ["Mn", "3a", 0, 0, 0.6066], ["Cr", "3a", 0, 0, 0.7921], ["O", "3a", 0, 0, 0.5316], ["O", "3a", 0, 0, 0.8696], ["O", "9b", 0.1547, 0.8453, 0.7653], ["O", "9b", 0.1821, 0.8179, 0.2984]], "relaxed_in": "r²SCAN", "starting_structure": "a calculated one from the Materials Project"}, "values": {"host_band_gap_eV": 4.0, "stable_charges": null, "transition_levels": null}, "ground_state": {"method": "r²SCAN", "program": "our DFT code", "energy_above_hull_meV_per_atom": 8, "magnetic_order": "none"}, "notes_on_the_results": {"notes": ["VASP then ran DD-RSH-CAM on three of the defect's structures and on the perfect cell, with the atoms held. Those are the states that were stable in r²SCAN or might become so, with any other spin that lay lowest in PBEsol but that neither of the two could hold, and the hybrid hasn't tested any other charge. The valence-band top is the perfect cell's highest level, moved by r²SCAN's step from its k-point to the true top, and the gap of 4.0 eV is DD-RSH-CAM's by our DFT code. DD-RSH-CAM's share of exact exchange falls from 100% at short range to 33% at long range, which is the inverse of the crystal's electronic permittivity, and is half way between at 0.4 Å. Where a band edge is made of d levels whose shell isn't full, DD-RSH-CAM's gap can be far too wide: by 1 to 3 eV in the monoxides from MnO to NiO (Liu et al., 2020, J. Phys.: Condens. Matter 32, 015502). In our tests it is 0.7 eV too wide in TiO₂, whose shell is empty, and in LiCoO₂, whose cobalt has no moment, it is 6.5 eV where HSE06 gives 4.2.", "The defect seems to be neutral at every Fermi level, with no level found in the gap. No positive state was found to be stable in the gap. No negative state was found to be stable in the gap (but no starting structure put a second electron into the first one's distortion).", "Counting from the valence-band top, the study from r²SCAN's energies, in HSE06's gap of 2.1 eV, has (+1/0) at 0.75 eV. That puts (+1/0) 1.30 eV below HSE06's conduction-band bottom. That study's energy at a charge of 0 isn't plain r²SCAN's, whose self-interaction tends to spread a carrier. The trapped electron's energy is taken from its orbital, as calculated in the same structure without that carrier. Not all of that study's levels are settled.", "At a charge of 0, with one unpaired electron and 54% of the atoms' spin on five Mn, it has 4 O at 1.61 Å, where Cr had 4 O at 1.64 Å.", "At a charge of 0, DD-RSH-CAM leaves a force of 7.3 eV/Å, net of any in the perfect cell, on an atom, so that state might gain up to some tenths of an eV by relaxing. With self-interaction taken out, the study in r²SCAN traps an electron 1.30 eV from the conduction-band bottom, at a charge of 0. Methods can differ by half an eV or more on such a carrier, even on one structure.", "Where Mn has a partly filled d or f shell, its levels are less sure, since its structures and spins come from semilocal functionals, and a hybrid too can misplace such a shell. At a charge of 0 the host's own atoms have taken moments in the hybrid, which the runs without spin lack. That can make it far too stable, so these levels and energies can't be trusted.", "The remaining notes are on the crystal's structure and ground state.", "At its size, the gap in r²SCAN is typically 20 to 40% too narrow, by our tests, and can be under half the real one."], "on_the_method": {"known_error": "This sort of defect wasn't checked systematically, but donors' levels deeper than 0.1 eV were 0.4 eV from measured ones on average, and anion vacancies' 0.2 eV."}}, "run_times": {"this_property": ["Our DFT code, r²SCAN DFPT permittivity and Born charges with their ground state (13 atoms, 128 k-points, further k-points of its own for the field's response): 23 s on 16 vCPUs (AMD EPYC).", "Our DFT code, RPA@r²SCAN dielectric matrix at one q-point with its ground state (13 atoms, 4 k-points, 844 empty bands, 150 eV screening cutoff): 17 s on 16 vCPUs (Intel Xeon).", "Our DFT code, DD-RSH-CAM single point (13 atoms, 108 k-points): 93 s on 16 vCPUs (Intel Xeon).", "Our DFT code, DD-RSH-CAM's screened stand-in single point with band energies (13 atoms, 108 k-points, bands at 2 k-points): 1.9 min on 16 vCPUs (Intel Xeon).", "Our DFT code, r²SCAN single point (13 atoms, 4×4×4 k-mesh): 12 s on 4 vCPUs (Intel Xeon).", "Our DFT code, HSE06 single point with band energies (13 atoms, 108 k-points, bands at 2 k-points): 93 s on 16 vCPUs (Intel Xeon).", "Our DFT code, r²SCAN single point with band energies (13 atoms, 108 k-points, bands at 4 k-points): 18 s on 4 vCPUs (Intel Xeon).", "Our DFT code, r²SCAN DFPT Γ-point phonons, permittivity and Born charges with their ground state (13 atoms, 128 k-points, further k-points of its own for the field's response): 52 s on 16 vCPUs (AMD EPYC).", "pydefect, finite-size charge corrections, 20 runs: 2 to 3 s each on 4 vCPUs, summing to 44 s.", "Its runs, timed or not, include those on the perfect crystal, and the semilocal search for the defect's structures."]}}